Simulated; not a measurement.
{"formula": "SrPt3Al2", "space_group": "P6/mmm", "property": "surface energy and work function", "of": {"face": "(1 0 -1 0)", "terminations": ["SrPt, with Al at 1.64 Å beneath it as cut", "Al, with 2 Pt at 0.82 Å beneath it as cut"]}, "method": {"name": "r²SCAN on a slab", "program": "dft", "known_error": "In our r²SCAN tests, work functions were 0.2 eV too low on average and up to 0.7 (37 faces of 16 crystals), and five elements' mean surface energies within 21% of measurement; compounds' are untested."}, "notes": ["The surface stress is rough: in our test on one face of a metal, it went from 0.8 to 1.9 N/m with the mesh and the thickness.", "The cut breaks 18.0 Sr–Pt (3.45 Å), 13.5 Sr–Al (3.29 Å), 9.0 Pt–Al (2.55 Å) and 9.0 Pt–Pt (2.85 Å) bonds per nm², for the two new faces together.", "The slab's two sides differ, so its energy and stress are their means, and any pair of numbers is in the order of the terminations.", "The slab is bare and stoichiometric. A learned potential (PET-OMat) chose its cut and starting positions, from which r²SCAN relaxed it, with its middle held. A reconstruction may have been missed, and no other thickness was tried.", "The values leave out spin–orbit coupling."], "caution": "Some of these results are doubtful; see the notes after them.", "values": {"mean_surface_energy_J_per_m2": 1.51, "work_function_eV": [3.57, 4.25], "mean_tensile_surface_stress_averaged_over_directions_N_per_m": 1.7, "outer_atoms_move_out_from_slab_middle_A": [{"Sr": 0.15, "Pt": -0.02}, {"Al": -0.12}]}, "structure": {"cell": {"a": 5.69, "c": 3.902}, "sites": [["Sr", "1a", 0, 0, 0], ["Pt", "3g", 0.5, 0, 0.5], ["Al", "2c", "1/3", "2/3", 0]], "relaxed_in": "r²SCAN", "starting_structure": "a measured one from the Crystallography Open Database", "slab": {"atoms": 18, "thickness_A": 14.8, "surface_cell": {"a": 3.9, "b": 5.69, "gamma": 90.0}}}, "ground_state": {"method": "r²SCAN", "program": "dft", "energy_above_hull_meV_per_atom": 0, "magnetic_order": "none"}, "notes_on_the_results": {"notes": ["The final run, on a finer mesh than the relaxation's, leaves forces of up to 0.08 eV/Å, so the moves are rough.", "Another cut of this face gives 1.54 J/m²."]}, "run_times": {"this_property": ["The learned potential PET-OMat, first guess at the structure, which DFT may not use (6 atoms): 11 s on 4 vCPUs (AMD EPYC).", "The learned potential PET-OMat, screening and relaxations of candidate slabs, 4 runs (at most 112 atoms): from 25 s (1 face) to 2.1 min (11 faces) on 16 vCPUs, summing to 3.5 min.", "r²SCAN relaxation in a fixed cell, 6 runs (cell with vacuum): from 21 s (18 atoms, 70 k-points, 5 steps) to 1.7 min (60 atoms, 18 k-points, 5 steps) on 16 vCPUs (AMD EPYC), summing to 6.2 min.", "r²SCAN single point, 9 runs: from 20 s (12 atoms, 896 k-points) to 2.6 min (48 atoms, 60 k-points, cell with vacuum) on 16 vCPUs (AMD EPYC), summing to 11 min.", "r²SCAN single point, 3 runs (6 atoms): from 13 s (1,700 k-points) to 45 s (1,960 k-points) on 4 vCPUs (AMD EPYC), summing to 97 s.", "Together these used 5.6 vCPU-hours.", "These runs were for 6 cuts of its faces together."]}}